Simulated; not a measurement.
{"formula": "La5Sc4Sn4", "space_group": "I4/m", "property": "plasma frequency and Fermi velocity", "method": {"name": "r²SCAN", "program": "The DFT code and BoltzTraP2 26.3.1", "known_error": "In our tests on 28 metals, its plasma frequencies missed the measured ones by 13% in the median and were mostly too high, most of all in the magnets Fe and FeSn, at 1.7 and 2.6 times the measured."}, "notes": ["BoltzTraP2 interpolated the bands from 201 irreducible k-points. The sums over the Fermi surface are at 300 K, without spin–orbit coupling. The plasma frequency is Drude's, unscreened. All electrons are taken to have one mean free path λ, which isn't calculated. Correlations that make electrons heavier are left out.", "These are the figures of the magnetic order that is given, and can change much with that order.", "The remaining notes are on the crystal's structure and ground state.", "r²SCAN can give a metal moments that are too large, or that the real one lacks, and can choose the wrong order."], "caution": "The crystal's structure or ground state is in some doubt; see the notes after the results.", "structure": {"cell": {"a": 13.219, "c": 4.549}, "sites": [["La", "2a", 0, 0, 0], ["La", "8h", 0.2939, 0.3683, 0], ["Sc", "8h", 0.0942, 0.5808, 0], ["Sn", "8h", 0.0589, 0.2503, 0]], "relaxed_in": "r²SCAN", "starting_structure": "a calculated one from the Alexandria database"}, "values": {"plasma_frequency_eV": 1.5, "rms_fermi_velocity_1e5_m_per_s": 2.15, "resistivity_times_mean_free_path_1e-16_ohm_m2": 52.6, "lowest_plasma_frequency_eV": 1.01, "highest_plasma_frequency_eV": 2.16, "resistivity_times_mean_free_path_along_best_axis_1e-16_ohm_m2": 26.7, "resistivity_times_mean_free_path_along_worst_axis_1e-16_ohm_m2": 102, "spin_polarisation_of_current_percent": 48}, "ground_state": {"method": "r²SCAN", "program": "dft", "energy_above_hull_meV_per_atom": 36, "magnetic_order": "ferromagnetic", "kind_of_order_is_decided_in_this_method": false}, "notes_on_the_results": {"notes": ["The plasma frequency is 1.01 eV in the ab plane and 2.16 along c, with a root mean square of 1.50.", "The resistivity times λ is 102 × 10⁻¹⁶ Ω m² in the ab plane and 26.7 along c, with a harmonic mean of 52.6.", "The mean plasma frequency is 1.29 eV for the majority spin and 0.76 eV for the minority spin, which add in squares. In these sums the two spins have 0.31 and 0.26 states per eV and atom, with root-mean-square velocities of 2.51 and 1.62 × 10⁵ m/s. With one relaxation time, the current's spin polarisation is 48%, in favour of the majority spin.", "The remaining notes are on the crystal's structure and ground state.", "The magnetic order is undecided, since the lowest states are too close to rank with confidence."]}, "run_times": {"this_property": ["r²SCAN single point with band energies, 5 runs (13 atoms, 324 k-points, spin-polarised): from 48 s (bands at 31 k-points) to 1.7 min (bands at 320 k-points) on 16 vCPUs (AMD EPYC), summing to 6.2 min.", "BoltzTraP2, band interpolation and Boltzmann transport, 3 runs (13 atoms): from 4 s (18 bands, 31 irreducible k-points) to 4 s (19 bands, 201 irreducible k-points) on 4 vCPUs (Intel Xeon), summing to 12 s.", "Together these used 1.7 vCPU-hours."]}}